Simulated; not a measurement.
{"formula": "PbBi4Te7", "space_group": "P-3m1", "property": "Seebeck coefficient against doping and temperature", "of": {"carriers": "electrons"}, "method": {"name": "Boltzmann equation at a constant relaxation time, on HSE06's bands with spin–orbit coupling, as our own script fitted them to its levels and r²SCAN's", "program": "The DFT code and BoltzTraP2 26.3.1", "known_error": "In our tests on five undoped semimetals at 300 K, it had the wrong sign in two, and missed the measured coefficients by 8 to 79 μV/K, while it gave another, Fe₂VAl, a false gap of about 1 eV. In later tests with the DFT code on ScAs and WSi₂, whose bands overlap by over 1 eV, it had the right signs, and missed their small coefficients by up to 7 μV/K. In our tests on 16 doped crystals with gaps under 1 eV in r²SCAN, it missed 66 measured coefficients by 20 μV/K in the median, and nine in ten by under 70. Our checks add no k-points between the lines that a note describes, so a value can occasionally be off by several times what they show, above all where many bands cross near an edge, as in a supercell."}, "notes": ["Each mass is that of one parabolic band with as many electrons and the same conductivity or Seebeck coefficient. Those are of the electrons alone, and count the undoped crystal's own among them.", "While one sign of carrier conducts, the coefficient depends on how the relaxation time changes with energy, and not on its length. The second set of values has scattering in proportion to the density of states, which in doped crystals missed measurements by more, nearly always falling short, and sometimes had the wrong sign.", "Doping only moves the Fermi level in the static crystal's bands, which is crude at 10²¹ per cm³. Phonon drag and polarons are left out, and whether the crystal can be so doped or so heated isn't calculated.", "The remaining notes are on the crystal's structure and ground state.", "The ground state's two gaps alone don't show whether spin–orbit coupling has inverted the bands.", "Without spin–orbit coupling, the gap in r²SCAN+rVV10 of a compound of Pb, Bi or Po can be far wider than the real one, as it is in PbTe and Bi₂Te₃.", "With spin–orbit coupling a gap in r²SCAN+rVV10 is usually too narrow, unless the bands are inverted, so it needn't be nearer the real one than the gap without."], "caution": "Some of these results are doubtful; see the notes after them.", "values": {"net_doping_per_cm3": [1e+18, 1e+19, 1e+20, 1e+21], "seebeck_coefficient_microvolt_per_K": {"300 K": [-102, -165, -38, null], "600 K": [4, -72, -79, null], "900 K": [null, -24, -103, null]}, "seebeck_coefficient_with_scattering_by_density_of_states_microvolt_per_K": {"300 K": [-136, -123, -13, null], "600 K": [-109, -119, -40, null], "900 K": [-95, -97, -59, null]}, "seebeck_coefficient_by_axis_microvolt_per_K": {"a": {"300 K": [-118, -166, -38, null], "600 K": [-17, -86, -78, null], "900 K": [-20, -43, -102, null]}, "c": {"300 K": [258, -112, -41, null], "600 K": [297, 242, -107, null], "900 K": [null, null, null, null]}}, "conductivity_over_relaxation_time_1e18_per_ohm_m_s": {"300 K": [0.33, 1.3, 9.6, null], "600 K": [2.0, 2.3, 9.0, null], "900 K": [4.5, 4.7, 8.8, null]}, "conductivity_over_relaxation_time_by_axis_1e18_per_ohm_m_s": {"a": {"300 K": [0.47, 1.9, 14, null], "600 K": [2.9, 3.3, 13, null], "900 K": [6.3, 6.5, 13, null]}, "c": {"300 K": [0.043, 0.072, 0.5, null], "600 K": [0.41, 0.3, 0.5, null], "900 K": [null, null, 0.77, null]}}, "undoped_seebeck_coefficient_microvolt_per_K": {"300 K": 8, "600 K": 14, "900 K": null}, "undoped_seebeck_coefficient_with_scattering_by_density_of_states_microvolt_per_K": {"300 K": -90, "600 K": -106, "900 K": -95}, "undoped_seebeck_coefficient_by_axis_microvolt_per_K": {"a": {"300 K": -14, "600 K": -7, "900 K": -17}, "c": {"300 K": 343, "600 K": 301, "900 K": null}}, "undoped_conductivity_over_relaxation_time_1e18_per_ohm_m_s": {"300 K": 0.29, "600 K": 2.0, "900 K": 4.5}, "undoped_conductivity_over_relaxation_time_by_axis_1e18_per_ohm_m_s": {"a": {"300 K": 0.41, "600 K": 2.8, "900 K": 6.3}, "c": {"300 K": 0.054, "600 K": 0.43, "900 K": null}}, "undoped_carriers_of_each_sign_per_cm3": {"300 K": 1.2e+18, "600 K": 1e+19, "900 K": 2.8e+19}, "fermi_level_above_the_conduction_band_bottom_eV": {"300 K": [-0.02, 0.04, 0.21, null], "600 K": [0.0, 0.02, 0.2, null], "900 K": [0.03, 0.04, 0.18, null]}, "conductivity_mass_in_electron_masses": {"300 K": [0.21, 0.22, 0.29, null], "600 K": [0.25, 0.25, 0.31, null], "900 K": [0.29, 0.29, 0.34, null]}, "seebeck_mass_in_electron_masses": {"300 K": [0.35, 0.35, 0.27, null], "600 K": [0.32, 0.32, 0.3, null], "900 K": [null, 0.32, 0.34, null]}, "highest_power_factor_over_relaxation_time_1e10_W_per_m_K2_s": {"300 K": 3.8, "600 K": 10, "900 K": null}, "doping_at_that_power_factor_per_cm3": {"300 K": 2e+19, "600 K": 5e+20, "900 K": null}, "seebeck_coefficient_at_that_power_factor_microvolt_per_K": {"300 K": -138, "600 K": -60, "900 K": null}, "with_a_coefficient_of_at_least_100_microvolt_per_K": {"highest_power_factor_over_relaxation_time_1e10_W_per_m_K2_s": {"600 K": 6.3, "900 K": null}, "doping_at_that_power_factor_per_cm3": {"600 K": 5e+19, "900 K": null}, "seebeck_coefficient_at_that_power_factor_microvolt_per_K": {"600 K": -106, "900 K": null}}, "gap_of_these_bands_eV": 0.07}, "structure": {"cell": {"a": 4.423, "c": 24.685}, "sites": [["Pb", "1a", 0, 0, 0], ["Bi", "2d", "1/3", "2/3", 0.1616], ["Bi", "2d", "1/3", "2/3", 0.4179], ["Te", "1b", 0, 0, 0.5], ["Te", "2c", 0, 0, 0.2299], ["Te", "2d", "1/3", "2/3", 0.651], ["Te", "2d", "1/3", "2/3", 0.9207]], "relaxed_in": "r²SCAN+rVV10", "starting_structure": "a calculated one from the Materials Project"}, "ground_state": {"method": "r²SCAN+rVV10", "program": "dft", "energy_above_hull_meV_per_atom": 1, "magnetic_order": "none"}, "notes_on_the_results": {"notes": ["The bands are r²SCAN's, corrected by a fit to HSE06's own levels at 34 k-points. Near the edges the fit misses a point that is left out of it by about 3 meV, on average.", "The bands have a gap of 0.07 eV, against a gap of 0.06 eV in r²SCAN with spin–orbit coupling. A narrow gap or an overlap can change much with the method, and these results with it. HSE06 was made self-consistent on a thin k-mesh, which can widen a narrow gap by about 0.05 eV.", "The sums count the calculated bands' states within 1.2 eV of the band edges, with BoltzTraP2's limit on the Fermi function's argument (fd._FD_XMAX) set to 60. For the second set, our script finds the mean squared velocity at each energy in bins of 0.005 meV, on up to eight randomly shifted k-meshes.", "BoltzTraP2 interpolated the bands from 922 k-points that symmetry leaves distinct, and misses further points near the edges by about 1 meV. The crystal's lattice planes lie up to 24.7 Å apart, so each k-point near a band edge was put on a line of 16 across the zone, at right angles to those planes. As a check, the sums were repeated with lines of half as many, and with a Fourier series that is smoother from one line to the next, and on a coarser mesh of the interpolated bands, each time with other random shifts. That changes the given tables of Seebeck coefficients and conductivities by 5% or less, with a coefficient's size taken as at least 86 μV/K and at most 500. Any that it changes by over 5%, or doesn't give, is null, as is an axis's coefficient wherever its conductivity is. So is any mass or power factor that rests on one, or itself changes by over 10%, or whose best doping isn't settled.", "The undoped crystal's own electrons and holes change the coefficient by 10 μV/K or more up to 10¹⁸ per cm³ at 300 K, up to 10¹⁹ at 600 K and up to 10²⁰ at 900 K, and the second set's often at heavier doping and lower temperature too. Those values, of which some even have their sign reversed, hang on the gap, and on giving electrons and holes the same relaxation time.", "The undoped values hang on the gap, and the coefficient above all on the assumption that electrons and holes have the same relaxation time. At 300 and 600 K the two sets disagree even in its sign, so the bands alone don't settle it.", "A Seebeck coefficient is also null where the Fermi level would lie over 0.5 eV beyond the gap, which wasn't calculated.", "The values without an axis are for grains of all orientations side by side. It can conduct under 5% as well along c as it does at best, so the coefficient there is of little use, and a few carriers of the other sign can set it.", "The highest power factor is sought among the dopings of 10¹⁷ to 10²¹ per cm³ that give the coefficient the carriers' own sign, and leave the Fermi level within 0.5 eV of the gap. At 600 K it is still rising at one of those limits. At 600 K its coefficient is under 100 μV/K in size, so the carriers' own conduction of heat would leave a poor thermoelectric."]}, "run_times": {"this_property": ["r²SCAN single point, 2 runs (12 atoms): 12 s (25 k-points) and 23 s (144 k-points) on 4 vCPUs (AMD EPYC).", "r²SCAN single point with band energies (12 atoms, 98 k-points, bands at 38 k-points): 11 s on 16 vCPUs (AMD EPYC).", "r²SCAN single point with band energies (12 atoms, 98 k-points, bands at 3 k-points): 18 s on 4 vCPUs (AMD EPYC).", "r²SCAN+SOC single point with band energies, 5 runs (12 atoms, 98 k-points): from 20 s (bands at 4 k-points) to 97 s (bands at 67 k-points) on 16 vCPUs (AMD EPYC), summing to 3.7 min.", "Gaussian-process model of a hybrid's correction to the bands, 3 runs: 1 to 2 s each on 4 vCPUs, summing to 4 s.", "HSE06+SOC single point with band energies, 5 runs (12 atoms, 16 k-points, bands at 6 k-points, light settings): 79 s to 1.9 min each on 32 vCPUs (AMD EPYC), summing to 8.1 min.", "r²SCAN+SOC single point with band energies, 10 runs (12 atoms, 98 k-points): from 47 s (bands at 79 k-points) to 5.0 min (bands at 78 k-points) on 16 vCPUs (Intel Xeon), summing to 28 min.", "BoltzTraP2, band interpolation and Boltzmann transport, 4 runs (12 atoms, 12 bands): from 32 s (466 irreducible k-points) to 83 s (922 irreducible k-points) on 4 vCPUs (AMD EPYC), summing to 4.1 min.", "Together these used 13 vCPU-hours."]}}